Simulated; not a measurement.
{"formula": "SrCuSb", "space_group": "P6_3/mmc", "property": "point defect", "of": {"defect": "O on Sb's site"}, "method": {"name": "r²SCAN+rVV10 supercell at one k-point, searched from several starting structures in PBEsol, corrected for its size, and set against HSE06's band edges", "program": "VASP 6.6.1, with our DFT code for the band edges and the permittivity, and pydefect 0.10.1 for the correction", "known_error": "Twenty donors' levels were 0.15 eV from measured ones on average, but the seven deeper than 0.1 eV were 0.4 off and the worst 1.4; formation energies were 0.5 eV off for Schottky and Frenkel pairs, nearly all in halides, and a like calculation of neutral oxygen vacancies was 0.8 eV off; those tests had no host whose gap r²SCAN closes."}, "notes": ["O₂ is taken as no richer than at 1000 K and 1 bar, and all else is at 0 K."], "caution": "Some of these results are doubtful; see the notes after them.", "values": {"host_band_gap_eV": 0.4, "stable_charges": [0, -1], "transition_levels": [{"charges": "0/-1", "above_valence_band_eV": 0.05, "below_conduction_band_eV": 0.35}], "formation_energy_with_fermi_level_at_valence_band_top_eV": {"+1": 3.99, "0": 3.84, "-1": 3.89}, "formation_energy_with_fermi_level_in_mid_gap_eV": 3.69, "growth_for_these_energies": {"favours_the_defect": "most", "chemical_potentials_from_elements_at_0_K_eV": {"O": -3.64, "Sb": -0.05}, "in_equilibrium_with": ["elemental Cu", "solid SrO from the Materials Project"]}, "unpaired_electrons": {"0": 1, "-1": 0}}, "structure": {"cell": {"a": 4.494, "c": 8.806}, "sites": [["Sr", "2a", 0, 0, 0], ["Cu", "2c", "1/3", "2/3", 0.25], ["Sb", "2d", "1/3", "2/3", 0.75]], "relaxed_in": "r²SCAN+rVV10", "starting_structure": "a calculated one from the Materials Project"}, "ground_state": {"method": "r²SCAN+rVV10", "program": "our DFT code", "energy_above_hull_meV_per_atom": 0, "magnetic_order": "none"}, "notes_on_the_results": {"notes": ["Charges from +1 to −1 were calculated, in a supercell of 48 atoms whose images lie 11.8 Å apart. There, at one mean-value k-point, away from Γ, VASP relaxed 13 defect structures with PBEsol, and then, with r²SCAN+rVV10, the best at each charge that the defect held. A relaxation stops, often at its first step in the second functional, once it is predicted to gain under 4 meV more in the first or 8 meV in the second, and that gain is counted. One that runs out of steps may have up to 50 meV left. The size correction (after Kumagai and Oba) uses a static permittivity of 16.2 to 18.4 by axis. That permittivity may not be converged.", "Aligned by the mean electrostatic potential, HSE06's valence-band top lies 0.24 eV below r²SCAN+rVV10's, and its conduction-band bottom 0.13 eV above r²SCAN+rVV10's, whose gap is 0.04 eV with the supercell's settings. Since its bands meet or nearly do, r²SCAN+rVV10's edges needn't be the same states as HSE06's, so whatever rests on them is rough. Spin–orbit coupling is left out, and may narrow that gap by up to a few tenths of an eV. Unless it is said below, a deep level stays put while those edges move, so its depth changes by that edge's shift.", "No positive state was found to be stable in the gap (though the crossing (+1/0) lies only 0.15 eV inside the valence band).", "At a charge of 0, with one unpaired electron and 49% of the atoms' spin on one O, two Cu and three Sr, it has 1 Cu at 2.10 Å and 3 Sr at 2.33 Å, where Sb had 3 Cu at 2.59 Å and 6 Sr at 3.40 Å (of which 3 Sr are now 4.97 to 5.04 Å away and 3 Cu are now 3.57 to 3.61 Å away), and lies 2.1 Å off the site. At a charge of −1, it has 1 Cu at 2.06 Å and 3 Sr at 2.31 Å, where Sb had 3 Cu at 2.59 Å and 6 Sr at 3.40 Å (of which 3 Sr are now 5.05 to 5.13 Å away and 3 Cu are now 3.59 to 3.65 Å away), and lies 2.2 Å off the site.", "At a charge of +1 it or the atoms near it can rearrange, but the best such structure that was found misses being stable by 0.15 eV where it comes nearest: it has 2 Cu at 2.01 Å and 2 Sr at 2.46 Å, where Sb had 3 Cu at 2.59 Å and 6 Sr at 3.40 Å (of which 4 Sr are now 4.02 to 4.07 Å away and 1 Cu is now 4.10 Å away), and lies 1.2 Å off the site.", "Not every starting structure settled in the search for a distortion that traps a hole at a charge of −1, so a lower state at a charge of 0 may have been missed.", "At a charge of 0 and −1 it has moved so far that it is really an interstitial beside a vacancy. Only the nearest neighbours are listed, so longer bonds may be left out.", "The remaining notes are on the crystal's structure and ground state.", "In r²SCAN+rVV10, a gap as narrow as this crystal's is often half the real one, or less.", "Spin–orbit coupling takes the ground state's density of states at the Fermi level from 0.00 to 0.09 per eV per atom."]}, "run_times": {"this_property": ["Our DFT code, r²SCAN single point, 2 runs (6 atoms): 6 s (75 k-points) and 8 s (405 k-points) on 4 vCPUs (AMD EPYC).", "Our DFT code, r²SCAN single point with band energies, 4 runs (6 atoms, 196 k-points): from 8 s (bands at 12 k-points) to 12 s (bands at 77 k-points) on 4 vCPUs (AMD EPYC), summing to 36 s.", "Our DFT code, HSE06 single point with band energies, 2 runs (6 atoms, 108 k-points): 23 s (bands at 1 k-point) and 45 s (bands at 3 k-points) on 16 vCPUs (AMD EPYC).", "Our DFT code, r²SCAN DFPT Γ-point phonons, permittivity and Born charges with their ground state (6 atoms, 405 k-points, 1,372-point k-mesh for the density and further k-points of its own for the field's response): 2.2 min on 16 vCPUs (AMD EPYC).", "pydefect, finite-size charge corrections, 11 runs: 2 to 3 s each on 4 vCPUs, summing to 24 s.", "Its runs, timed or not, include those on the perfect crystal, and any on an element, but not those behind its hull of competing phases."]}}